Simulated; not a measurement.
{"formula": "Bi8Se3", "space_group": "R-3m", "property": "Bader charges", "method": {"name": "r²SCAN+rVV10, with Bader's analysis of the density", "program": "our DFT code", "known_error": "In our tests on over 100 crystals, our DFT code's and VASP's mean charges of an element differed by 0.01 e in the median, and by about 0.3 e at most, in perchlorates, where our DFT code's match a calculation with all the electrons."}, "notes": ["Sites are numbered by element in the order of the structure's list, and are given only where an element's atoms differ by 0.05 e or more.", "A Bader charge is not an oxidation state: in a salt it's usually smaller, and in an alloy it also counts how the atoms share the space.", "Our own script averages the atoms' charges, and gives any maximum of the density on a bond between two like atoms of a non-metal or metalloid to those atoms.", "Electrons between the atoms, as in an electride, count as an atom's unless the density has a maximum there.", "The values leave out spin–orbit coupling."], "caution": "The crystal's structure or ground state is in some doubt; see the notes after the results.", "structure": {"cell": {"a": 4.368, "c": 64.606}, "sites": [["Bi", "6c", 0, 0, 0.0873], ["Bi", "6c", 0, 0, 0.1797], ["Bi", "6c", 0, 0, 0.3609], ["Bi", "6c", 0, 0, 0.4467], ["Se", "3a", 0, 0, 0], ["Se", "6c", 0, 0, 0.2833]], "relaxed_in": "r²SCAN+rVV10", "starting_structure": "a calculated one, made by putting other elements into a structure from the Materials Project or the Crystallography Open Database and relaxing it with the learned potential PET-OMat"}, "values": {"mean_charges_e": {"Bi": 0.29, "Se": -0.78}, "charges_of_unlike_sites_e": {"Bi1": 0.18, "Bi2": 0.02, "Bi3": 1.03, "Bi4": -0.05, "Se1": -0.87, "Se2": -0.74}, "mean_basin_volumes_Å3": {"Bi": 32.7, "Se": 31.3}}, "ground_state": {"method": "r²SCAN+rVV10", "program": "our DFT code", "energy_above_hull_meV_per_atom": 7, "magnetic_order": "none"}, "notes_on_the_results": {"notes": ["The remaining notes are on the crystal's structure and ground state.", "The ground state's bands, in r²SCAN+rVV10, touch or overlap only slightly, and that functional can close a real gap.", "Spin–orbit coupling takes the ground state's density of states at the Fermi level from 0.06 to 0.13 per eV per atom."]}, "run_times": {"this_property": ["Our DFT code, r²SCAN+rVV10 single point with Bader charges (11 atoms, 169 k-points): 30 s on 4 vCPUs (AMD EPYC)."]}}